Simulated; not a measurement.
{"formula": "Zn2Ti3O8", "space_group": "P4_332", "property": "vacancy", "of": {"defect": "Zn vacancy", "charge": 0}, "method": {"name": "r²SCAN supercell, relaxed in a fixed cell", "program": "dft", "known_error": "In 25 pure metals the vacancy's energy was 0.3 eV from the measured one on average and up to 1.1 eV off, and five vacancies other than O's in compounds with a gap were 0.2 to 1.1 eV too low; no alloy or metallic compound was checked, and of magnetic compounds only two oxides, whose O vacancies were 0.3 and 0.9 eV too high."}, "notes": ["It is in a supercell of 104 atoms that repeats every 11.8 Å.", "In the compound the chemical potential of Zn is at most its element's, and wherever it is lower, the vacancy costs less by as much.", "Only the neutral defect was calculated, though in a crystal with a gap a charged one may cost less.", "The remaining notes are on the crystal's structure and ground state.", "In a wide-gap oxide of Ti, V, Nb, Ta, Mo or W, the gap in r²SCAN is typically 0 to 15% below the measured edge of absorption, by our tests."], "caution": "Some of these results are doubtful; see the notes after them.", "structure": {"cell": {"a": 8.375}, "sites": [["Zn", "8c", 0.2565, 0.2565, 0.2565], ["Ti", "12d", 0.125, 0.3628, 0.8872], ["O", "8c", 0.3916, 0.3916, 0.3916], ["O", "24e", 0.1071, 0.1397, 0.3911]], "relaxed_in": "r²SCAN", "starting_structure": "a calculated one from the Open Quantum Materials Database"}, "values": {"formation_energy_with_its_atom_put_in_its_element_eV": 6.86, "element_as": "hcp Zn (space group P6_3/mmc)", "change_of_net_moment_muB": 0.0}, "ground_state": {"method": "r²SCAN", "program": "dft", "energy_above_hull_meV_per_atom": 0, "magnetic_order": "none"}, "notes_on_the_results": {"notes": ["With no atom moved, it would take 7.99 eV in a run without spin, and perhaps far less with spin.", "Relaxing moves the nearest atoms: 4 O by between 0.53 Å inwards and 0.14 Å outwards. That counts only the distance from the site, and the whole move is up to 1.47 Å. The distances that shorten by 0.4 Å or more, to under 3.6 Å, are 1 O–O from 3.19 to 1.41 Å, 1 O–Ti from 3.75 to 3.02 Å, 1 O–Ti from 4.62 to 3.15 Å, 1 O–Ti from 4.59 to 3.42 Å, 1 O–Zn from 3.67 to 3.10 Å, 1 O–O from 2.95 to 2.54 Å and 2 more, which may include new bonds.", "The crystal's gap in r²SCAN is 3.13 eV, and the vacancy leaves 4.0 electrons in it, about 0.5 eV above the valence band.", "A learned potential (PET-OMat) gave DFT its first guess. It also pushed the atoms around this vacancy to look for other minima, and the lowest that it reached in that way led DFT to a higher form. Two further starting structures for DFT had a new bond between two of the vacancy's anions. One of those gave the lowest form. Also relaxed: the same site from its first guess, 0.18 eV higher (its largest move is O's 0.13 Å); the same site from a pushed guess, 0.66 eV higher (its largest move is Zn's 1.79 Å and its shortest new contact is O–Zn at 1.92 Å).", "The remaining notes are on the crystal's structure and ground state.", "Learned potentials relaxed some other structures of this formula and put them higher, and DFT didn't calculate them, so one may still be lower."]}, "run_times": {"this_property": ["The learned potential PET-OMat, relaxations of a supercell with a vacancy (103 atoms, 1 defect position): 68 s on 16 vCPUs (AMD EPYC).", "r²SCAN relaxation in a fixed cell, 6 runs (2×2×2 k-mesh): from 23 s (103 atoms, 4 steps) to 2.7 min (103 atoms, spin-polarised, 8 steps) on 16 vCPUs (AMD EPYC), summing to 9.7 min.", "r²SCAN single point, 12 runs (103 atoms): from 27 s (2×2×2 k-mesh) to 1.7 min (2×2×2 k-mesh, spin-polarised) on 16 vCPUs (AMD EPYC), summing to 14 min.", "r²SCAN single point, 2 runs (52 atoms): 30 s (16 k-points) and 31 s (32 k-points) on 4 vCPUs (AMD EPYC).", "Together these used 6.6 vCPU-hours.", "Its runs, timed or not, include those on the perfect crystal, but not any shared ones behind its element's energy."]}}